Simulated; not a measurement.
{"material": "amorphous SiO₂/largely crystalline HfO₂ with an oxide layer of 50% La and 50% Nb", "family": "dipole layers between amorphous silica and largely crystalline hafnia", "design": {"dopant": "La", "codopant": "Nb", "share": 50}, "added_cations_1e14_per_cm2": {"La": 3.63, "Nb": 3.63}, "method": "Learned potentials made this structure. NEP89 quenched the two films, and PET-MAD relaxed them, and then, with every mass set to 25 u, melted the middle of the stack at 5000 K, held it at 3200 K for 4.5 ps, cooled it to 1400 K in 9 ps and then to 100 K, and relaxed it. r²SCAN at 500 eV (PAW, Γ point, dipole correction) then relaxed it for up to 12 steps, towards 0.12 eV/Å. Atoms tagged 0 stayed where the potentials put them, and those tagged 2 moved as one body. The undoped stacks' and crystalline oxides' values were calculated beforehand in the DFT code, with the same PAW files. A threshold shift is the vacuum step of a blank, which is the same stack with a layer of HfO₂, less this stack's.", "check_against_measurements": "This method missed its check: for six elements, differences between mean shifts were 0.32 V off, where 0.25 was allowed and predicting no change gives 0.44. That supports a large change's direction, and not its size. The other quantities are unchecked. No measured shift was compared for Nb.", "limits": "There is no silicon channel, gate metal or fixed charge, and the layer was put at the interface by hand. The potentials have no explicit long-range electrostatics. PET-MAD's energies favour large dipoles more than r²SCAN's do, so it probably exaggerates differences between layers. The slab's free faces can set its gap. The melt's height is fixed by an assumed volume for each oxide, which the added thickness mostly repeats.", "note": "This is one small glass. Its step scatters from glass to glass by 0.6 to 1.2 V, depending on the layer, so only the mean of many is a prediction. A state's shares are as the DFT code divides it among the atoms, and another division would give other shares.", "zero_of_the_shifts": "The blank only adds HfO₂ to HfO₂, which should shift nothing, yet its vacuum step lies 0.26 ± 0.05 V from that of the stack with no layer, for an unknown cause. So the zero of these shifts is unsure by about that much, and those from the blank were mostly more negative than the measured ones.", "threshold_shift_of_all_cells_V": {"mean": -0.347, "standard_error": 0.067, "cells": 127, "mean_from_the_stack_with_no_layer": -0.077}, "r2SCAN": {"vacuum_step_hafnia_less_silica_eV": -0.497, "slab_gap_eV": 3.308, "highest_filled_state_shares": {"O": 0.94, "Si": 0.0, "Hf": 0.05, "La": 0.0, "Nb": 0.0}, "lowest_empty_state_shares": {"O": 0.34, "Si": 0.0, "Hf": 0.05, "La": 0.02, "Nb": 0.59}, "threshold_shift_V": -0.779, "largest_force_left_eV_per_angstrom": 0.073, "dopants": {"La": {"effective_coordination_number": 5.53, "oxygen_bond_angstrom": 2.443, "share_of_its_oxygens_on_Si": 0.41, "share_of_its_oxygens_on_Hf": 0.35}, "Nb": {"effective_coordination_number": 4.56, "oxygen_bond_angstrom": 1.904, "share_of_its_oxygens_on_Si": 0.16, "share_of_its_oxygens_on_Hf": 0.58}}, "Si_O_Si_bridges": 44, "oxygens_on_one_Si": 8, "O_O_bonds": 0}, "structure_from_the_learned_potentials": {"cell_angstrom": [10.5, 10.5, 30.0], "elements": "O O O O O O Si O Si Si Si O O O O O Si Si Si O O O O O O Si Si Si O O O Si O O O O Si O O O O Si O O O O Si Si O O Si Si O O Si O O O O O Si Si Si Si O O O Si O O O Si O O Hf O O Hf Hf Hf O O O Hf O O O O Hf O O O Hf O O Hf O O O O Hf O Hf O O Hf O O O O O O Hf Hf Hf O Hf Hf O O O Hf Hf O Hf O O O Hf O Hf O O O O O O O O Hf Hf O O Hf La La O O La O O O O La O Nb O O Nb Nb O O O O O O Nb O", "tags": "010001100100101110101101100111011110100001101111011100001100000110101010222211121121122122122121222111221222211122111111122211121211212121222211111111111111111111111111", "positions_angstrom": [[2.609, 7.785, 8.371], [5.588, 7.646, 15.808], [5.663, 5.964, 8.588], [4.306, 8.141, 6.422], [8.296, 1.01, 6.259], [7.811, 4.285, 13.802], [7.971, 0.064, 11.043], [8.242, 5.737, 7.583], [5.286, 4.387, 8.522], [9.769, 4.374, 11.7], [10.488, 8.053, 6.536], [6.395, 3.799, 7.512], [3.795, 1.502, 12.986], [2.153, 3.563, 5.802], [6.012, 3.617, 9.875], [1.189, 9.676, 9.677], [4.642, 6.436, 15.187], [8.825, 5.439, 6.096], [1.279, 8.102, 9.21], [3.838, 4.085, 7.86], [4.899, 0.431, 10.716], [4.098, 5.599, 16.454], [0.274, 1.742, 6.092], [10.362, 5.69, 12.432], [7.925, 6.758, 15.071], [6.728, 1.001, 6.589], [0.624, 3.317, 6.337], [2.717, 8.403, 13.628], [7.635, 7.102, 9.918], [9.564, 0.166, 10.869], [6.477, 1.127, 8.217], [5.785, 0.136, 9.367], [10.085, 3.101, 12.618], [5.654, 5.583, 14.21], [5.942, 0.206, 13.171], [6.797, 8.0, 7.607], [10.439, 3.184, 9.255], [1.538, 8.068, 6.019], [9.853, 0.628, 8.287], [2.889, 5.972, 6.347], [6.051, 10.086, 6.166], [0.454, 7.083, 11.828], [0.76, 1.894, 9.85], [4.785, 4.361, 5.443], [3.629, 9.343, 12.646], [0.135, 4.352, 10.333], [4.531, 0.209, 12.355], [0.137, 0.407, 9.679], [9.567, 6.902, 5.798], [8.791, 2.915, 9.139], [7.3, 5.816, 13.939], [8.016, 7.675, 11.411], [9.976, 4.324, 5.767], [4.895, 9.647, 8.487], [7.15, 6.618, 8.4], [6.222, 2.207, 5.606], [1.404, 7.785, 12.907], [1.301, 7.068, 10.446], [7.487, 4.775, 5.333], [0.604, 3.731, 7.891], [3.409, 4.463, 6.326], [5.507, 8.925, 7.169], [6.265, 3.812, 5.892], [7.572, 3.106, 10.224], [3.535, 7.145, 14.228], [0.049, 7.833, 8.188], [7.437, 1.676, 11.124], [2.859, 7.511, 6.787], [7.389, 6.696, 12.524], [9.984, 9.557, 6.188], [7.192, 9.948, 9.781], [9.77, 0.587, 6.68], [8.846, 3.687, 22.652], [1.854, 8.938, 22.659], [7.097, 10.352, 23.138], [3.597, 1.292, 24.667], [3.538, 2.412, 20.882], [0.268, 0.843, 19.201], [1.856, 3.655, 20.468], [5.348, 2.439, 24.24], [9.224, 4.602, 18.671], [0.025, 2.387, 20.604], [3.602, 8.983, 24.618], [0.076, 6.212, 19.007], [0.353, 7.622, 20.396], [1.85, 6.216, 22.85], [7.1, 6.542, 24.662], [9.915, 1.888, 17.649], [7.098, 5.102, 23.136], [1.849, 3.688, 22.655], [5.541, 2.037, 19.325], [5.352, 3.685, 22.654], [3.598, 10.351, 23.141], [5.478, 7.352, 18.599], [8.848, 8.936, 22.656], [8.934, 3.672, 20.577], [0.1, 6.542, 24.664], [5.347, 0.964, 22.852], [7.099, 1.293, 24.662], [0.521, 7.201, 17.263], [5.303, 3.051, 17.279], [8.178, 1.413, 14.314], [8.848, 2.439, 24.238], [3.6, 3.734, 24.612], [0.088, 4.951, 20.923], [1.851, 7.687, 24.242], [1.849, 0.966, 22.851], [0.098, 1.294, 24.665], [3.6, 6.54, 24.663], [8.936, 10.188, 19.053], [4.625, 10.121, 15.719], [3.589, 4.894, 21.044], [0.099, 10.353, 23.14], [3.599, 5.102, 23.136], [8.839, 8.698, 20.47], [5.073, 9.979, 18.881], [5.183, 3.684, 20.566], [3.684, 6.254, 18.454], [7.057, 4.506, 20.965], [0.738, 10.246, 17.181], [8.075, 2.312, 19.396], [5.35, 7.688, 24.238], [1.849, 2.439, 24.24], [0.098, 8.984, 24.616], [5.404, 8.569, 20.508], [3.712, 10.069, 21.07], [3.839, 1.607, 17.446], [8.849, 0.963, 22.85], [1.969, 8.828, 20.635], [5.347, 8.936, 22.653], [3.574, 1.049, 19.417], [7.105, 7.676, 20.822], [5.35, 6.214, 22.848], [8.868, 7.342, 18.929], [7.096, 8.985, 24.612], [7.034, 1.794, 17.114], [7.099, 3.736, 24.614], [3.268, 8.049, 17.37], [0.096, 3.735, 24.611], [0.098, 5.103, 23.137], [8.849, 7.688, 24.241], [8.85, 6.215, 22.85], [0.118, 10.098, 21.008], [7.064, 0.487, 18.824], [7.386, 6.592, 17.394], [2.91, 1.249, 15.314], [1.913, 5.242, 18.963], [6.948, 4.322, 17.165], [6.064, 2.646, 13.563], [9.616, 7.873, 11.444], [2.065, 9.268, 14.856], [1.884, 2.221, 19.024], [8.193, 4.258, 11.206], [7.334, 9.496, 14.798], [9.57, 9.021, 15.314], [0.639, 8.788, 16.196], [7.681, 9.235, 12.017], [2.005, 10.192, 19.215], [4.872, 9.008, 17.131], [9.596, 2.611, 14.4], [6.907, 9.455, 17.221], [4.803, 2.836, 15.356], [4.715, 4.468, 18.716], [9.37, 3.753, 15.886], [0.618, 1.763, 14.82], [6.969, 10.181, 20.778], [8.535, 3.088, 17.496], [3.483, 7.563, 20.168]]}, "structure_after_r2SCAN": {"cell_angstrom": [10.5, 10.5, 30.0], "elements": "O O O O O O Si O Si Si Si O O O O O Si Si Si O O O O O O Si Si Si O O O Si O O O O Si O O O O Si O O O O Si Si O O Si Si O O Si O O O O O Si Si Si Si O O O Si O O O Si O O Hf O O Hf Hf Hf O O O Hf O O O O Hf O O O Hf O O Hf O O O O Hf O Hf O O Hf O O O O O O Hf Hf Hf O Hf Hf O O O Hf Hf O Hf O O O Hf O Hf O O O O O O O O Hf Hf O O Hf La La O O La O O O O La O Nb O O Nb Nb O O O O O O Nb O", "tags": "010001100100101110101101100111011110100001101111011100001100000110101010222211121121122122122121222111221222211122111111122211121211212121222211111111111111111111111111", "positions_angstrom": [[2.609, 7.785, 8.371], [5.555, 8.056, 15.708], [5.663, 5.964, 8.588], [4.306, 8.141, 6.422], [8.296, 1.01, 6.259], [7.762, 4.513, 13.785], [7.935, 0.161, 11.096], [8.242, 5.737, 7.583], [5.286, 4.387, 8.522], [9.75, 4.523, 11.66], [10.488, 8.053, 6.536], [6.395, 3.799, 7.512], [3.817, 1.745, 12.913], [2.153, 3.563, 5.802], [6.004, 3.64, 9.871], [1.175, 9.713, 9.661], [4.626, 6.822, 15.116], [8.825, 5.439, 6.096], [1.282, 8.138, 9.207], [3.838, 4.085, 7.86], [4.795, 0.641, 10.605], [4.049, 6.036, 16.396], [0.274, 1.742, 6.092], [10.363, 5.832, 12.401], [7.901, 7.044, 15.025], [6.728, 1.001, 6.589], [0.624, 3.317, 6.337], [2.658, 8.7, 13.536], [7.623, 7.154, 9.89], [9.526, 0.243, 10.855], [6.477, 1.127, 8.217], [5.733, 0.191, 9.358], [10.048, 3.258, 12.585], [5.627, 5.92, 14.182], [5.947, 0.379, 12.98], [6.797, 8.0, 7.607], [10.436, 3.23, 9.271], [1.538, 8.068, 6.019], [9.853, 0.628, 8.287], [2.889, 5.972, 6.347], [6.051, 10.086, 6.166], [0.454, 7.225, 11.804], [0.751, 1.936, 9.858], [4.785, 4.361, 5.443], [3.547, 9.601, 12.504], [0.128, 4.442, 10.3], [4.494, 0.434, 12.254], [0.122, 0.448, 9.69], [9.567, 6.902, 5.798], [8.794, 2.961, 9.137], [7.276, 6.053, 13.935], [8.027, 7.777, 11.364], [9.976, 4.324, 5.767], [4.895, 9.647, 8.487], [7.15, 6.618, 8.4], [6.222, 2.207, 5.606], [1.326, 8.033, 12.876], [1.36, 7.137, 10.465], [7.487, 4.775, 5.333], [0.604, 3.731, 7.891], [3.409, 4.463, 6.326], [5.507, 8.925, 7.169], [6.265, 3.812, 5.892], [7.581, 3.179, 10.225], [3.514, 7.463, 14.119], [0.049, 7.833, 8.188], [7.455, 1.784, 11.142], [2.859, 7.511, 6.787], [7.413, 6.795, 12.46], [9.984, 9.557, 6.188], [7.099, 10.011, 9.885], [9.77, 0.587, 6.68], [8.794, 4.217, 22.55], [1.801, 9.468, 22.556], [7.044, 10.882, 23.035], [3.544, 1.822, 24.564], [3.488, 2.934, 20.783], [0.213, 1.344, 19.118], [1.806, 4.154, 20.369], [5.296, 2.969, 24.138], [9.17, 5.08, 18.56], [-0.023, 2.903, 20.504], [3.55, 9.513, 24.515], [0.028, 6.696, 18.961], [0.316, 8.137, 20.313], [1.797, 6.746, 22.747], [7.047, 7.073, 24.559], [9.833, 2.31, 17.556], [7.046, 5.632, 23.033], [1.797, 4.218, 22.552], [5.489, 2.528, 19.228], [5.299, 4.215, 22.551], [3.546, 10.881, 23.038], [5.419, 7.822, 18.525], [8.796, 9.466, 22.553], [8.874, 4.172, 20.48], [0.048, 7.072, 24.561], [5.295, 1.494, 22.749], [7.046, 1.823, 24.559], [0.524, 7.638, 17.222], [5.252, 3.513, 17.168], [8.11, 1.661, 14.318], [8.795, 2.97, 24.134], [3.548, 4.264, 24.509], [0.02, 5.466, 20.828], [1.798, 8.217, 24.139], [1.797, 1.496, 22.748], [0.046, 1.824, 24.562], [3.548, 7.071, 24.56], [8.881, 10.663, 18.966], [4.639, 10.562, 15.636], [3.561, 5.426, 20.92], [0.046, 10.883, 23.037], [3.547, 5.632, 23.033], [8.798, 9.191, 20.384], [5.025, 10.473, 18.771], [5.138, 4.188, 20.462], [3.628, 6.719, 18.399], [7.008, 5.023, 20.854], [0.715, 10.663, 17.064], [8.019, 2.789, 19.323], [5.297, 8.218, 24.135], [1.796, 2.969, 24.137], [0.046, 9.514, 24.512], [5.349, 9.083, 20.424], [3.662, 10.594, 20.966], [3.769, 2.089, 17.343], [8.796, 1.493, 22.747], [1.92, 9.349, 20.537], [5.295, 9.466, 22.55], [3.521, 1.556, 19.321], [7.051, 8.199, 20.732], [5.297, 6.744, 22.744], [8.826, 7.803, 18.877], [7.044, 9.515, 24.509], [6.973, 2.253, 17.04], [7.046, 4.266, 24.511], [3.24, 8.503, 17.265], [0.043, 4.265, 24.508], [0.046, 5.633, 23.034], [8.797, 8.218, 24.138], [8.797, 6.745, 22.747], [0.069, 10.618, 20.909], [7.02, 0.965, 18.733], [7.333, 7.022, 17.373], [2.868, 1.635, 15.231], [1.863, 5.715, 18.882], [6.904, 4.764, 17.02], [6.04, 2.868, 13.489], [9.628, 7.958, 11.285], [2.058, 9.623, 14.74], [1.83, 2.722, 18.934], [8.177, 4.382, 11.155], [7.345, 9.762, 14.733], [9.574, 9.338, 15.231], [0.648, 9.182, 16.118], [7.749, 9.31, 12.061], [1.955, 10.7, 19.109], [4.857, 9.445, 17.052], [9.531, 2.868, 14.382], [6.882, 9.838, 17.154], [4.767, 3.236, 15.239], [4.696, 4.952, 18.612], [9.349, 4.113, 15.792], [0.55, 2.027, 14.794], [6.902, 10.697, 20.69], [8.484, 3.556, 17.414], [3.42, 8.088, 20.069]]}, "run_times": ["melt and quench of 2 cells with the learned potential PET-MAD, 64 runs (168 atoms): 2,417 to 5,120 s each on 4 vCPUs (AMD EPYC, Intel Xeon).", "r²SCAN relaxation, 127 runs (168 atoms): 125 to 1,059 s each on 16 vCPUs (AMD EPYC, Intel Xeon).", "HSE06 single point, 4 runs (168 atoms): 414 to 1,059 s each on 16 vCPUs (AMD EPYC, Intel Xeon)."]}